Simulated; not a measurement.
{"formula": "CaLa2HfO6", "space_group": "P2_1/c", "property": "dielectric response", "method": {"name": "r²SCAN perturbation theory, at 0 K", "program": "dft", "known_error": "In our tests against measurements, in r²SCAN, electronic permittivities under 5, in transition metals' compounds, were typically 10% off (4 crystals), and static ones from 20 to 40 were 16% off (20, mostly measured at room temperature)."}, "notes": ["The indices and the reflectance, at normal incidence, hold well below the gap and above the vibrations, and the polarisability is by Clausius and Mossotti's relation. A single permittivity is a mean over directions, and the single index and the reflectance follow from the mean electronic permittivity. The principal indices are listed lowest first, and the birefringence is their spread.", "Tensors have x along a and y in the plane of a and b, and a Born tensor is that of the atom at its site's listed position, with a row for each direction of the field. An element's sites are numbered in the structure's order.", "The listed frequencies are harmonic, at Γ and transverse, with each degenerate set given once. Stability away from Γ wasn't calculated.", "The values leave out spin–orbit coupling.", "The remaining notes are on the crystal's structure and ground state.", "The gap in r²SCAN is typically 20 to 30% too narrow, by our tests."], "values": {"static_permittivity": 29.7, "electronic_permittivity": 4.24, "ionic_permittivity": 25.5, "refractive_index": 2.06, "principal_refractive_indices": [2.027, 2.068, 2.084], "birefringence": 0.058, "reflectance_below_the_gap": 0.12, "electronic_polarisability_Å3_per_formula_unit": 18.0, "static_permittivity_tensor": [[29.7, 0, -3.1], [0, 25.8, 0], [-3.1, 0, 33.6]], "electronic_permittivity_tensor": [[4.34, 0, 0.05], [0, 4.28, 0], [0.05, 0, 4.12]], "born_charges_e": [{"site": "Ca", "mean": 2.55, "tensor": [[2.53, 0.11, -0.11], [0.07, 2.62, 0.13], [-0.06, 0.11, 2.5]]}, {"site": "La", "mean": 4.13, "tensor": [[4.37, 0.34, 0.17], [0.13, 4.25, -0.02], [-0.07, 0.19, 3.77]]}, {"site": "Hf", "mean": 4.97, "tensor": [[5.1, 0.04, -0.13], [0.48, 4.86, -0.21], [0.54, 0.01, 4.95]]}, {"site": "O1", "mean": -2.6, "tensor": [[-2.96, 0.25, -0.3], [0.25, -2.52, 0.01], [-0.36, -0.08, -2.32]]}, {"site": "O2", "mean": -2.62, "tensor": [[-2.39, -0.23, -0.18], [-0.26, -3.16, -0.54], [-0.2, -0.61, -2.31]]}, {"site": "O3", "mean": -2.66, "tensor": [[-2.83, 0.48, 0.43], [0.43, -2.31, 0.24], [0.39, 0.24, -2.86]]}], "infrared_active_frequencies_cm-1": [70, 89, 93, 95, 125, 133, 137, 138, 148, 185, 213, 216, 221, 237, 243, 251, 267, 277, 280, 288, 312, 313, 320, 335, 353, 426, 433, 454, 455, 480, 480, 504, 514], "permittivity_that_each_adds": [0.52, 1.58, 0.14, 5.68, 0.0, 0.64, 0.87, 3.23, 1.9, 0.7, 0.39, 1.31, 1.36, 0.49, 0.23, 1.09, 0.24, 0.01, 0.59, 0.12, 1.32, 0.16, 0.69, 1.13, 0.32, 0.0, 0.0, 0.17, 0.21, 0.21, 0.02, 0.16, 0.01], "other_optical_frequencies_cm-1": [95, 101, 108, 112, 124, 150, 174, 204, 234, 242, 287, 299, 356, 374, 394, 399, 406, 474, 484, 511, 525, 571, 668, 671], "highest_polar_longitudinal_frequency_cm-1": 626}, "structure": {"cell": {"a": 5.784, "b": 6.003, "c": 10.135, "beta": 124.63}, "sites": [["Ca", "2a", 0, 0, 0], ["La", "4e", 0.2316, 0.0513, 0.7469], ["Hf", "2d", 0.5, 0, 0.5], ["O", "4e", 0.1504, 0.1834, 0.4423], ["O", "4e", 0.25, 0.7121, 0.4301], ["O", "4e", 0.3859, 0.0534, 0.2655]], "relaxed_in": "r²SCAN", "starting_structure": "a calculated one from the Open Quantum Materials Database"}, "ground_state": {"method": "r²SCAN", "program": "dft", "energy_above_hull_meV_per_atom": 0, "magnetic_order": "none"}, "notes_on_the_results": {"notes": ["Of the 25.5 that the ions add to the mean permittivity, 5.68 comes from the vibration at 95 cm⁻¹ (kinetic energy 52% La and 40% O) and 3.23 from that at 138 cm⁻¹ (42% La, 32% O and 20% Hf). The lowest vibration that adds 0.1 or more is at 70 cm⁻¹ (42% La, 40% Hf and 18% O), and adds 0.52. The polar vibrations' mean frequency, weighted by what each adds and taken over inverse squares, is 132 cm⁻¹.", "The lowest optical vibration's kinetic energy is 42% La, 40% Hf and 18% O, and the highest one's 99% O.", "The structure's symmetry forbids piezoelectricity."]}, "run_times": {"this_property": ["r²SCAN DFPT Γ-point phonons, permittivity and Born charges with their ground state (20 atoms, 36 k-points, further k-points of its own for the field's response): 88 s on 16 vCPUs (Intel Xeon)."]}}